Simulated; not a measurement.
{"formula": "Ca2Rh4InSn3", "space_group": "P-4m2", "property": "electric field gradients and quadrupole couplings", "method": {"name": "r²SCAN", "program": "dft", "known_error": "In our tests on 74 crystals, 83 quadrupole couplings of various elements lay typically 10% from the measured ones, and within 25% four times in five, though small ones can be far off."}, "notes": ["The gradients are for atoms at rest. Vzz is the tensor's principal value of largest size. A coupling is the size of eQVzz/h, for the isotope's tabulated quadrupole moment Q (Stone, IAEA, INDC(NDS)-0833, 2021). A site's number counts its element's sites in the structure's order.", "Spin–orbit coupling is left out, which can move the gradients at and beside In and Sn. In our tests it moved some heavy elements' by next to nothing, and Bi's in Bi₂Se₃ by over half."], "caution": "Some of these results are doubtful; see the notes after them.", "values": {"sites": {"Ca": {"Vzz_1e21_V_per_m2": 0.77, "asymmetry": 0.07, "isotope": "43Ca", "quadrupole_coupling_size_MHz": 0.762, "highest_NQR_line_MHz": 0.163}, "Rh1": {"Vzz_1e21_V_per_m2": 2.25, "asymmetry": 0.0}, "Rh2": {"Vzz_1e21_V_per_m2": 2.7, "asymmetry": 0.0}, "Rh3": {"Vzz_1e21_V_per_m2": 1.92, "asymmetry": 0.81}, "In": {"Vzz_1e21_V_per_m2": -1.83, "asymmetry": 0.0, "Vzz_axis": "along c", "isotope": "115In", "quadrupole_coupling_size_MHz": 34.1, "highest_NQR_line_MHz": 5.68}, "Sn1": {"Vzz_1e21_V_per_m2": -6.51, "asymmetry": 0.0}, "Sn2": {"Vzz_1e21_V_per_m2": -7.91, "asymmetry": 0.06}}}, "structure": {"cell": {"a": 4.426, "c": 10.863}, "sites": [["Ca", "2g", 0, 0.5, 0.2429], ["Rh", "1a", 0, 0, 0], ["Rh", "1b", 0.5, 0.5, 0], ["Rh", "2g", 0, 0.5, 0.6361], ["In", "1c", 0.5, 0.5, 0.5], ["Sn", "1d", 0, 0, 0.5], ["Sn", "2g", 0, 0.5, 0.8732]], "relaxed_in": "r²SCAN", "starting_structure": "a calculated one from the Alexandria database"}, "ground_state": {"method": "r²SCAN", "program": "dft", "energy_above_hull_meV_per_atom": 10, "magnetic_order": "none"}, "notes_on_the_results": {"notes": ["By Löwdin's projections, In's p orbital along the axis of Vzz holds 0.78 electrons, and the two across it 0.68 each on average. These counts move charge from anions to cations, so they compare only between sites with like neighbours, and to about 0.03 electron. In our tests an imbalance of under 0.2 electron followed the gradient poorly.", "At Ca, Rh1, Rh2, Rh3, Sn1 and Sn2, a coarser mesh of k-points may change the gradient by up to a quarter, or by 0.04 × 10²¹ V/m² where it is small.", "Where the asymmetry is near 1, Vzz's sign and axis say little."]}, "run_times": {"this_property": ["r²SCAN single point with electric field gradients (10 atoms, 1,960 k-points): 30 s on 16 vCPUs (AMD EPYC).", "r²SCAN single point with electric field gradients (10 atoms, 800 k-points): 48 s on 4 vCPUs (AMD EPYC).", "r²SCAN single point (10 atoms, 384 k-points): 38 s on 4 vCPUs (AMD EPYC).", "Together these used 14 vCPU-minutes."]}}